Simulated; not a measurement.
{"formula": "Cs3PaF8", "space_group": "C2/c", "property": "relaxed structure and formation energy", "method": {"name": "r²SCAN", "program": "dft", "known_error": "On compounds of Pa to Cm in our tests, with or without rVV10, it missed over 50 measured formation enthalpies by 0.07 to 0.08 eV per atom and 147 volumes by 2.2% on average. Its competing phases and elements may have used any of our builds. Put on one zero, their energies agreed within 0.13 meV per atom in nine of ten, but about one magnetic run in fifty ended in another state."}, "notes": ["The values with spin–orbit coupling rest on a further run, with no atom moved. All the others leave it out. With Pa to Cm we haven't tested the coupling's effect on the formation energy against measurement, and it can differ much between functionals and between programs.", "The hull is built from a list of measured and predicted phases of these elements, in the same method. Most of those were relaxed by a learned potential and then loosely by DFT, which in a few left the potential's cell as it was.", "In our tests the cohesive energies of Th to Cm missed by up to 1 eV per atom.", "A label such as Cs1 counts that element's sites, in the structure's order.", "The formation energy is relative to bcc Cs, tetragonal Pa and F₂ molecules.", "Few compounds of Pa have been made, so a missing competing phase is likelier than usual.", "Protactinium has no stable isotope, so this crystal is radioactive.", "Where empty 5f levels set the gap, that in r²SCAN can be far narrower than a hybrid functional's, and we haven't tested it against measurement.", "With spin–orbit coupling a gap in r²SCAN is usually too narrow, so it needn't be nearer the real one than the gap without."], "structure": {"cell": {"a": 13.583, "b": 6.861, "c": 13.433, "beta": 120.71}, "sites": [["Cs", "4a", 0, 0, 0], ["Cs", "8f", 0.2237, 0.4871, 0.1078], ["Pa", "4e", 0, 0.4364, 0.25], ["F", "8f", 0.0093, 0.3803, 0.6199], ["F", "8f", 0.1062, 0.251, 0.4036], ["F", "8f", 0.1136, 0.2579, 0.2115], ["F", "8f", 0.1639, 0.4045, 0.8449]], "relaxed_in": "r²SCAN", "before_relaxation": {"source": "a guess, made by putting other elements into another crystal's structure, and relaxing or resizing it with learned potentials", "space_group": "C2/c", "cell": {"a": 13.869, "b": 6.771, "c": 13.5, "beta": 120.31}, "sites": [["Cs", "4a", 0, 0, 0], ["Cs", "8f", 0.2175, 0.4934, 0.1065], ["Pa", "4e", 0, 0.4345, 0.25], ["F", "8f", 0.0075, 0.3906, 0.6155], ["F", "8f", 0.1057, 0.2464, 0.4014], ["F", "8f", 0.1117, 0.2535, 0.2117], ["F", "8f", 0.1545, 0.3915, 0.8387]]}}, "values": {"formation_energy_eV_per_atom": -3.641, "energy_above_hull_meV_per_atom": 0, "cohesive_energy_eV_per_atom": 4.93, "band_gap_eV": 4.96, "gap_is_direct": true, "least_direct_gap_eV": 4.96, "density_g_per_cm3": 4.82, "volume_Å3_per_atom": 22.42, "magnetic_order": "none", "formation_energy_with_spin_orbit_eV_per_atom": -3.651, "band_gap_with_spin_orbit_eV": 4.55, "least_direct_gap_with_spin_orbit_eV": 4.55, "dimensions_of_bonding": 3, "is_polar": false, "nearest_neighbours_Å": {"Pa–F": 2.21, "Cs–F": 2.94}, "neighbours": {"Cs1": "6 F (2 at 2.94, 2 at 3.02 and 2 at 3.04 Å)", "Cs2": "8 F at 2.96 to 3.24 Å [1 more F at 3.74 Å]", "Pa": "8 F (4 at 2.21, 2 at 2.22 and 2 at 2.23 Å) [PaF₈ square antiprism]", "F1, F2 and F3": "1 Pa at 2.21 to 2.23 Å and 3 Cs at 2.94 to 3.17 Å", "F4": "1 Pa at 2.21 Å and 2 Cs at 2.99 and 3.24 Å"}, "lowest_mixture_of_other_formulas": [{"formula": "Cs2PaF7", "space_group": "C2/c", "share_of_atoms": 0.833, "formation_energy_eV_per_atom": -3.771, "structure_is_from": "the Materials Project"}, {"formula": "CsF", "space_group": "Fm-3m", "share_of_atoms": 0.167, "formation_energy_eV_per_atom": -2.856, "structure_is_from": "the Materials Project"}], "energy_above_that_mixture_meV_per_atom": -23}, "notes_on_the_results": {"notes": ["DFT reaches this structure both by itself and after a learned potential has taken the relaxation's first steps. No distortion of lower symmetry was looked for, except any that an order of spins or orbitals brings, so the crystal may be unstable against one.", "Another structure of this formula, one built by analogy with a form of Na₃PaF₈, in space group I4/mmm, lies 4 meV per atom above the crystal, which counts as a tie, and has nearly the same volume.", "No moments survive from a start with parallel spins.", "The band gap is direct, at the zone-boundary point k = (0.5, 0.5, 0). Here k is in the reciprocal axes of the conventional cell."]}, "run_times": {"relaxation_and_ground_state": ["The learned potential PET-MAD, first guess at the structure, which DFT may not use (24 atoms): 12 s on 4 vCPUs (Intel Xeon).", "r²SCAN single point, 3 runs (24 atoms): from 13 s to 18 s (both of those: 24 k-points, spin-polarised) on 16 vCPUs (Intel Xeon), summing to 48 s.", "r²SCAN single point (24 atoms, 12 k-points): 18 s on 4 vCPUs (Intel Xeon).", "r²SCAN relaxation, 2 runs (24 atoms): 12 s (24 k-points, 6 steps) and 15 s (12 k-points, 4 steps) on 16 vCPUs (Intel Xeon).", "r²SCAN single point with band energies, 2 runs (24 atoms, 24 k-points): 20 s (bands at 15 k-points) and 24 s (bands at 34 k-points) on 16 vCPUs (Intel Xeon).", "r²SCAN+SOC single point with band energies, 2 runs (24 atoms, 12 k-points): 22 s (bands at 11 k-points) and 35 s (with a search for the band edges over many further k-points) on 16 vCPUs (Intel Xeon).", "Together these used 49 vCPU-minutes."]}}